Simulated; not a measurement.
{"formula": "C10H13N3O", "space_group": "P-1", "property": "orbital make-up of the electronic states", "method": {"name": "r²SCAN+rVV10, with Löwdin's projections of the states", "program": "our DFT code", "known_error": "In our tests on 61 crystals, our DFT code and VASP agreed within 0.05 eV on a centre and 1 point on a share nine times in ten, but another choice of orbitals often changes a share by 10 to 60% of itself, and typically moves a centre by 0.1 eV, or by 0.3 for an early metal's d and 0.7 for a metal's p."}, "notes": ["Our DFT code projects the states on free atoms' orbitals, made orthogonal by Löwdin's method, and our own script averages over energy, so counts and shares are approximate.", "A shell's centre is the mean energy of the middle 80% of its filled states, over all its element's atoms, and its marks are the means around their 10% and 90% points. Its count includes its share of the bonds, so a formally empty shell has one too.", "Energies are from the valence-band top, and states are counted down to −12 eV. A shell may have gaps between its marks, so its centre is a mean and needn't be a level. Weight in a distant band can pull a mark far out, and the centre too.", "The shares of the highest filled and the lowest empty state are means over any states that are degenerate with them. Those within 0.3 eV can differ, since a flatter band nearby can outweigh that state.", "The rest of the states lies in shells that aren't named, such as most elements' outer s, or in no orbital, as between the atoms.", "The remaining notes are on the crystal's structure and ground state.", "In a crystal of molecules, the gap in r²SCAN+rVV10 was typically 35 to 45% narrower than by G₀W₀ in our tests."], "caution": "Some of these results are doubtful; see the notes after them.", "structure": {"cell": {"a": 5.362, "b": 6.066, "c": 15.078, "alpha": 87.69, "beta": 85.57, "gamma": 70.7}, "sites": [["C", "2i", 0.0043, 0.128, 0.1436], ["C", "2i", 0.0183, 0.0085, 0.2359], ["C", "2i", 0.0534, 0.7499, 0.227], ["C", "2i", 0.2133, 0.8715, 0.7036], ["C", "2i", 0.2264, 0.2323, 0.4421], ["C", "2i", 0.2552, 0.0081, 0.0856], ["C", "2i", 0.3054, 0.7462, 0.0785], ["C", "2i", 0.3078, 0.6309, 0.1705], ["C", "2i", 0.4425, 0.242, 0.3866], ["C", "2i", 0.4659, 0.5695, 0.628], ["H", "2i", 0.0238, 0.6862, 0.8499], ["H", "2i", 0.0557, 0.6667, 0.2927], ["H", "2i", 0.1178, 0.266, 0.8044], ["H", "2i", 0.1696, 0.8833, 0.8873], ["H", "2i", 0.1496, 0.7184, 0.0418], ["H", "2i", 0.194, 0.0219, 0.2655], ["H", "2i", 0.244, 0.0904, 0.0195], ["H", "2i", 0.2847, 0.7056, 0.4407], ["H", "2i", 0.3383, 0.4442, 0.1648], ["H", "2i", 0.4243, 0.0341, 0.1151], ["H", "2i", 0.4761, 0.6438, 0.2042], ["H", "2i", 0.4531, 0.2376, 0.6241], ["H", "2i", 0.4927, 0.6641, 0.04], ["O", "2i", 0.2494, 0.6408, 0.6857], ["N", "2i", 0.0447, 0.2296, 0.4887], ["N", "2i", 0.3895, 0.9468, 0.6631], ["N", "2i", 0.4553, 0.6472, 0.4006]], "relaxed_in": "r²SCAN+rVV10", "starting_structure": "a measured one from the Crystallography Open Database"}, "values": {"filled_shells": {"C 2p": {"electrons_per_atom": 2.7, "centre_eV": -5.52, "lower_mark_eV": -9.9, "upper_mark_eV": -2.6}, "H 1s": {"electrons_per_atom": 0.7, "centre_eV": -5.94, "lower_mark_eV": -10.5, "upper_mark_eV": -3.0}, "O 2p": {"electrons_per_atom": 3.9, "centre_eV": -6.08, "lower_mark_eV": -9.7, "upper_mark_eV": -2.9}, "N 2p": {"electrons_per_atom": 3.7, "centre_eV": -4.81, "lower_mark_eV": -9.2, "upper_mark_eV": -1.8}}, "shares_within_0.3_eV_of_the_valence_band_top_percent": {"C 2p": 53, "N 2p": 43, "H 1s": 1, "the rest": 2}, "shares_within_0.3_eV_of_the_conduction_band_bottom_percent": {"C 2p": 53, "N 2p": 33, "O 2p": 4, "H 1s": 2, "the rest": 8}, "shares_of_the_highest_filled_state_percent": {"C 2p": 55, "N 2p": 42, "H 1s": 1, "the rest": 2}, "shares_of_the_lowest_empty_state_percent": {"C 2p": 53, "N 2p": 33, "O 2p": 3, "H 1s": 3, "the rest": 8}}, "ground_state": {"method": "r²SCAN+rVV10", "program": "our DFT code", "energy_above_hull_meV_per_atom": 176, "magnetic_order": "none"}, "notes_on_the_results": {"notes": ["What a shell has below the lowest energy that is counted, as in the 2s bands of N, O and F, is left out, so its count can be short. That limit may run through a band here, so the marks and centres of H 1s may depend on it.", "The remaining notes are on the crystal's structure and ground state.", "Its volume ends 5% smaller than in the measured structure from which it began. The calculation leaves out thermal and zero-point expansion."]}, "run_times": {"this_property": ["Our DFT code, r²SCAN+rVV10 single point with density of states (54 atoms, 75 k-points, 440-point k-mesh for the density of states): 91 s on 16 vCPUs (AMD EPYC)."]}}